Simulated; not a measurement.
{"formula": "HoSF", "space_group": "P4/nmm", "property": "Seebeck coefficient against doping and temperature", "of": {"carriers": "electrons"}, "method": {"name": "Boltzmann equation at a constant relaxation time, on HSE06's bands without spin–orbit coupling, as our own script fitted them to its levels and r²SCAN's", "program": "Our DFT code and BoltzTraP2 26.3.1", "known_error": "In our only tests with gaps over 1 eV in r²SCAN, on three oxides and TiCoSb, whose gaps reach 2.2 eV, it fell short of all 14 measured coefficients, typically by a third. Those tests were with spin–orbit coupling."}, "notes": ["BoltzTraP2 interpolated the bands from 189 k-points that symmetry leaves distinct, and misses further points near the edges by about 3 meV.", "Each mass is that of one parabolic band with as many electrons and the same conductivity or Seebeck coefficient.", "The values without an axis are for grains of all orientations side by side.", "While one sign of carrier conducts, the coefficient depends on how the relaxation time changes with energy, and not on its length. The second set of values has scattering in proportion to the density of states, which in doped crystals missed measurements by more, nearly always falling short, and sometimes had the wrong sign.", "The highest power factor is sought among the dopings of 10¹⁷ to 10²¹ per cm³ that give the coefficient the carriers' own sign, and leave the Fermi level within 0.5 eV of the gap.", "Doping only moves the Fermi level in the static crystal's bands, which is crude at 10²¹ per cm³. Phonon drag and polarons are left out, and whether the crystal can be so doped or so heated isn't calculated.", "The remaining notes are on the crystal's structure and ground state.", "Ho is calculated as trivalent, with its 4f electrons held in the core, so their moment and levels are left out. Its PAW file is pslibrary's, regenerated with an added f projector that was set by agreement with VASP.", "The gap in r²SCAN is typically 20 to 30% too narrow, by our tests."], "caution": "Some of these results are doubtful; see the notes after them.", "structure": {"origin_choice": 2, "cell": {"a": 3.743, "c": 6.776}, "sites": [["Ho", "2c", 0.25, 0.25, 0.226], ["S", "2c", 0.25, 0.25, 0.6453], ["F", "2a", 0.75, 0.25, 0]], "relaxed_in": "r²SCAN", "starting_structure": "a measured one from the Crystallography Open Database"}, "values": {"net_doping_per_cm3": [1e+18, 1e+19, 1e+20, 1e+21], "seebeck_coefficient_microvolt_per_K": {"300 K": [-378, -189, -56, null], "600 K": [-467, -272, -105, null], "900 K": [-520, -324, -144, null]}, "seebeck_coefficient_with_scattering_by_density_of_states_microvolt_per_K": {"300 K": [-330, -149, -36, null], "600 K": [-420, -228, -73, null], "900 K": [-472, -277, -105, null]}, "seebeck_coefficient_by_axis_microvolt_per_K": {"a": {"300 K": [-378, -189, -56, null], "600 K": [-467, -272, -105, null], "900 K": [-520, -324, -144, null]}, "c": {"300 K": [-378, -190, -56, null], "600 K": [-468, -273, -105, null], "900 K": [-520, -323, -143, null]}}, "conductivity_over_relaxation_time_1e18_per_ohm_m_s": {"300 K": [0.078, 0.77, 7.5, null], "600 K": [0.076, 0.76, 7.4, null], "900 K": [0.075, 0.75, 7.3, null]}, "conductivity_over_relaxation_time_by_axis_1e18_per_ohm_m_s": {"a": {"300 K": [0.1, 1.0, 9.6, null], "600 K": [0.098, 0.98, 9.5, null], "900 K": [0.097, 0.96, 9.4, null]}, "c": {"300 K": [0.032, 0.32, 3.1, null], "600 K": [0.032, 0.32, 3.1, null], "900 K": [0.031, 0.31, 3.1, null]}}, "fermi_level_above_the_conduction_band_bottom_eV": {"300 K": [-0.05, 0.03, 0.19, null], "600 K": [-0.15, -0.02, 0.18, null], "900 K": [-0.27, -0.09, 0.16, null]}, "conductivity_mass_in_electron_masses": {"300 K": [0.36, 0.37, 0.38, null], "600 K": [0.37, 0.37, 0.38, null], "900 K": [0.38, 0.38, 0.39, null]}, "seebeck_mass_in_electron_masses": {"300 K": [0.41, 0.41, 0.41, null], "600 K": [0.41, 0.41, 0.41, null], "900 K": [0.41, 0.41, 0.41, null]}, "highest_power_factor_over_relaxation_time_1e10_W_per_m_K2_s": {"300 K": 3.0, "600 K": 8.4, "900 K": 15}, "doping_at_that_power_factor_per_cm3": {"300 K": 2e+19, "600 K": 7e+19, "900 K": 1e+20}, "seebeck_coefficient_at_that_power_factor_microvolt_per_K": {"300 K": -130, "600 K": -131, "900 K": -134}, "gap_of_these_bands_eV": 2.21}, "ground_state": {"method": "r²SCAN", "program": "our DFT code", "energy_above_hull_meV_per_atom": 0, "magnetic_order_without_4f_moments": "none"}, "notes_on_the_results": {"notes": ["The bands are r²SCAN's, corrected by a fit to HSE06's own levels at 60 k-points. Near the edges the fit misses a point that is left out of it by about 2 meV, on average.", "The bands have a gap of 2.21 eV, against a gap of 1.72 eV in r²SCAN. The 4f electrons of Ho are held in the core. That leaves out their moments, which would scatter the carriers, and their levels, which may lie in the gap and trap them.", "Within 0.3 eV of their bottom, the conduction bands have minima at Γ (one valley).", "These bands leave out spin–orbit coupling, which our DFT code can't give with the PAW files that we made to hold 4f in the core. It would change the coefficient wherever it splits or moves a band's edge. In VASP's r²SCAN, the bands have a gap of 1.66 eV with it, and a gap of 1.75 eV without.", "A null Seebeck coefficient at one doping is where the Fermi level would lie over 0.5 eV beyond the gap, which wasn't calculated.", "The remaining notes are on the crystal's structure and ground state.", "Learned potentials relaxed some other structures of this formula and put them higher, and DFT didn't calculate them, so one may still be lower."]}, "run_times": {"this_property": ["Our DFT code, r²SCAN single point with band energies, 8 runs (6 atoms, 100 k-points): from 5 s (bands at 7 k-points) to 8 s (bands at 63 k-points) on 4 vCPUs (AMD EPYC), summing to 51 s.", "Gaussian-process model of a hybrid's correction to the bands, 3 runs: 1 s each on 4 vCPUs, summing to 3 s.", "Our DFT code, HSE06 single point with band energies, 2 runs (6 atoms, 75 k-points, light settings): 73 s (bands at 20 k-points) and 2.0 min (bands at 28 k-points) on 16 vCPUs (AMD EPYC).", "BoltzTraP2, band interpolation and Boltzmann transport (6 atoms, 5 bands, 189 irreducible k-points): 10 s on 4 vCPUs (AMD EPYC).", "BoltzTraP2, band interpolation and search for valleys (6 atoms, 5 bands, 189 irreducible k-points): 9 s on 4 vCPUs (AMD EPYC).", "Together these used 56 vCPU-minutes."]}}